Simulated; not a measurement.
{"formula": "Sb5O7I", "space_group": "P-62c", "property": "relaxed structure and formation energy", "method": {"name": "r²SCAN+rVV10", "program": "our DFT code", "known_error": "On layered crystals in our tests, it missed measured formation enthalpies by 0.08 eV per atom and volumes by 1.9% on average. Its competing phases and elements may have used any of our builds. Put on one zero, their energies agreed within 0.13 meV per atom in nine of ten, but about one magnetic run in fifty ended in another state."}, "notes": ["A learned potential took the relaxation's first steps, and DFT finished it. No distortion of lower symmetry was looked for, except any that an order of spins or orbitals brings, so the crystal may be unstable against one.", "The values with spin–orbit coupling rest on a further run, with no atom moved. All the others leave it out. In our tests on six compounds, our DFT code and VASP differed by 0.01 eV per atom on average in the coupling's effect on the formation energy.", "The hull is built from a list of measured and predicted phases of these elements, in the same method. Most of those were relaxed by a learned potential and then loosely by DFT, which in a few left the potential's cell as it was.", "A label such as Sb1 counts that element's sites, in the structure's order.", "The formation energy is relative to rhombohedral Sb, O₂ molecules and solid I₂.", "A real form can lie above another if it is made at high pressure or temperature. DFT can also misrank two forms, as r²SCAN puts rutile above anatase, and hcp Co above bcc.", "The gap in r²SCAN+rVV10 is typically 20 to 30% too narrow, by our tests.", "With spin–orbit coupling a gap in r²SCAN+rVV10 is usually too narrow, so it needn't be nearer the real one than the gap without."], "caution": "Some of these results are doubtful; see the notes after them.", "structure": {"cell": {"a": 6.774, "c": 12.61}, "sites": [["Sb", "4f", "1/3", "2/3", 0.5488], ["Sb", "6h", 0.0373, 0.3565, 0.25], ["O", "2c", "1/3", "2/3", 0.25], ["O", "12i", 0.058, 0.5532, 0.6392], ["I", "2a", 0, 0, 0]], "relaxed_in": "r²SCAN+rVV10", "before_relaxation": {"source": "a calculated one from the Materials Project", "space_group": "P-62c", "cell": {"a": 6.947, "c": 12.977}, "sites": [["Sb", "4f", "1/3", "2/3", 0.5536], ["Sb", "6h", 0.0393, 0.3603, 0.25], ["O", "2c", "1/3", "2/3", 0.25], ["O", "12i", 0.0574, 0.5503, 0.6402], ["I", "2a", 0, 0, 0]]}}, "values": {"formation_energy_eV_per_atom": -1.34, "energy_above_hull_meV_per_atom": 11, "cohesive_energy_eV_per_atom": 4.06, "band_gap_eV": 2.91, "gap_is_direct": false, "least_direct_gap_eV": 2.99, "density_g_per_cm3": 5.62, "volume_Å3_per_atom": 19.27, "magnetic_order": "none", "formation_energy_with_spin_orbit_eV_per_atom": -1.325, "band_gap_with_spin_orbit_eV": 2.75, "least_direct_gap_with_spin_orbit_eV": 2.81, "dimensions_of_bonding": 2, "is_polar": false, "nearest_neighbours_Å": {"Sb–O": 1.96, "O–I": 3.69}, "neighbours": {"Sb1": "3 O at 1.98 Å [SbO₃ trigonal pyramid]", "Sb2": "3 O (2 at 1.96 and 1 at 2.05 Å) [SbO₃ trigonal pyramid]", "O1": "3 Sb at 2.05 Å", "O2": "2 Sb at 1.96 and 1.98 Å (126° apart)", "I": "6 O at 3.69 Å"}, "shortest_distances_of_other_pairs_Å": {"Sb–Sb": 3.52}, "lowest_mixture_of_other_formulas": [{"formula": "Sb3O4I", "space_group": "Pna2_1", "share_of_atoms": 0.615, "formation_energy_eV_per_atom": -1.289, "structure_is_from": "the Materials Project"}, {"formula": "Sb2O3", "space_group": "Pccn", "share_of_atoms": 0.385, "formation_energy_eV_per_atom": -1.449, "structure_is_from": "the Materials Project"}], "energy_above_that_mixture_meV_per_atom": 11}, "measured": ["Measured on Sb5O7I (phase not stated): density 5.55 g/cm³.", "Measured on Sb5O7I (2MC, P21/c): optical gap 3.3 eV (single crystal, 298 K, optical absorption edge).", "Measured on Sb5IO7 (P21/c): volume 19.20 Å³/atom (diffraction)."], "notes_on_the_results": {"notes": ["Through its 3 O, Sb1 shares corners with 3 Sb (Sb–O–Sb 126°). Through its 3 O, Sb2 shares corners with 4 Sb (Sb–O–Sb 120 to 126°). That count leaves out I.", "The strongest bonds, judged by their lengths, form layers and single I atoms, and the shortest contact between those is Sb–O at 3.30 Å. That joins two of one kind of part, and not parts of different kinds.", "Another structure of this formula, a measured one (COD 2106366) in space group P2_1/c, lies 7 meV per atom below the crystal. That structure has a formation energy of −1.347 eV per atom and 19.0 Å³ per atom, and is listed with 52 atoms in its primitive cell. On its own mesh of k-points, that structure's gap is 3.0 eV in r²SCAN+rVV10.", "The Sb₂O₃ in the mixture lies 4 meV per atom below its usual form, which is in space group Fd-3m (COD 9007609).", "The relaxed crystal is itself among the listed phases, one from the Materials Project, and the Materials Project or the COD lists a sample in its space group.", "No moments survive from a start with parallel spins.", "The band gap is indirect, from Γ to M. The least direct gap lies at M.", "Its band edges weren't searched for again with spin–orbit coupling, so its gap with that may be too wide."]}, "run_times": {"relaxation_and_ground_state": ["Our DFT code, r²SCAN+rVV10 single point, 2 runs (26 atoms): 23 s (18 k-points) and 46 s (32 k-points, spin-polarised) on 4 vCPUs (Intel Xeon).", "Our DFT code, r²SCAN+rVV10 relaxation, 2 runs (26 atoms): 13 s (32 k-points, 8 steps) and 23 s (108 k-points, 2 steps) on 16 vCPUs.", "Our DFT code, r²SCAN+rVV10 single point with band energies, 2 runs (26 atoms, 32 k-points): 8 s (bands at 8 k-points) and 9 s (bands at 21 k-points) on 16 vCPUs (AMD EPYC).", "Our DFT code, r²SCAN+rVV10+SOC single point with band energies (26 atoms, 18 k-points, bands at 8 k-points): 35 s on 16 vCPUs (Intel Xeon).", "Together these used 28 vCPU-minutes."]}}